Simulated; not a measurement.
{"formula": "BaLa2ZnO5", "space_group": "I4/mcm", "property": "point defect", "of": {"defect": "interstitial H"}, "method": {"name": "HSE06 supercell at one k-point, with the atoms held where r²SCAN left them after a search in PBEsol, and corrected for its size", "program": "VASP 6.6.1, with our DFT code for the band gap and the permittivities, and pydefect 0.10.1 for the correction", "known_error": "Hydrogen's levels were 0.09 eV from measured ones on average in eight semiconductors, though in wide gaps it came out deep where a shallow state is also seen."}, "notes": ["Charges from +1 to −1 were calculated, in a supercell of 72 atoms whose images lie 9.8 Å apart. There, at one mean-value k-point, away from Γ, VASP relaxed twelve defect structures with PBEsol, and then, with r²SCAN, the best at each charge that the defect held. A relaxation stops, often at its first step in the second functional, once it is predicted to gain under 4 meV more in the first or 8 meV in the second, and that gain is counted. One that runs out of steps may have up to 50 meV left. The size correction (after Kumagai and Oba) uses a static permittivity of 25 to 34 by axis.", "Only its likeliest places were calculated, so a lower one may have been missed. Only the nearest neighbours are listed, so longer bonds may be left out.", "The remaining notes are on the crystal's structure and ground state.", "The gap in r²SCAN is typically 20 to 30% too narrow, by our tests."], "caution": "Some of these results are doubtful; see the notes after them.", "values": {"host_band_gap_eV": 4.65, "stable_charges": [1, -1], "transition_levels": [{"charges": "+1/-1", "above_valence_band_eV": 3.36, "below_conduction_band_eV": 1.29}]}, "structure": {"cell": {"a": 6.905, "c": 11.588}, "sites": [["Ba", "4a", 0, 0, 0.25], ["La", "8h", 0.1747, 0.6747, 0], ["Zn", "4b", 0, 0.5, 0.25], ["O", "4c", 0, 0, 0], ["O", "16l", 0.1452, 0.6452, 0.3661]], "relaxed_in": "r²SCAN", "starting_structure": "a measured one from the Crystallography Open Database"}, "ground_state": {"method": "r²SCAN", "program": "our DFT code", "energy_above_hull_meV_per_atom": 0, "magnetic_order": "none"}, "notes_on_the_results": {"notes": ["VASP then ran HSE06 on four of the defect's structures and on the perfect cell, with the atoms held. Those are the states that were stable in r²SCAN or might become so, and the hybrid hasn't tested any other charge. The valence-band top is the perfect cell's highest level, moved by r²SCAN's step from its k-point to the true top, and the gap of 4.7 eV is HSE06's by our DFT code.", "As the Fermi level rises through the gap, the defect's charge goes from +1 to −1. (+1/−1) lies 3.36 eV above the valence-band top and 1.29 eV below the conduction-band bottom. It takes more than one electron at once (negative U), and there the charge 0 lies 1.28 eV higher by a hydrogen-like estimate.", "Counting from the valence-band top, the study from r²SCAN's energies, in the same gap, has (+1/−1) at 3.29 eV.", "At a charge of +1, it has 1 O at 1.03 Å. At a charge of −1, it has 1 Zn at 1.68 Å and 1 La at 2.22 Å.", "Much of the conduction-band bottom lies on La, whose 4f levels r²SCAN misplaces, so the defect's levels are less sure than usual.", "HSE06 often makes so wide a gap too narrow, by a few tenths of an eV or, in the widest, by over 2 eV, so levels may lie further from one edge or both than is given, and one just inside the true gap may be missed."]}, "run_times": {"this_property": ["Our DFT code, r²SCAN single point (18 atoms, 32 k-points): 10 s on 4 vCPUs (AMD EPYC).", "Our DFT code, HSE06 single point with band energies (18 atoms, 16 k-points, bands at 1 k-point): 37 s on 16 vCPUs (AMD EPYC).", "Our DFT code, r²SCAN single point with band energies (18 atoms, 75 k-points, bands at 4 k-points): 11 s on 4 vCPUs (AMD EPYC).", "Our DFT code, r²SCAN DFPT Γ-point phonons, permittivity and Born charges with their ground state (18 atoms, 32 k-points, further k-points of its own for the field's response): 23 s on 16 vCPUs (AMD EPYC).", "pydefect, finite-size charge corrections, 20 runs: 2 to 7 s each on 4 vCPUs, summing to 56 s.", "Its runs, timed or not, include those on the perfect crystal, and the semilocal search for the defect's structures."]}}